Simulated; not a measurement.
{"series": "Ir on Sc's site in different crystals", "what_changes": "the host, in order of its band gap", "about": "These values are gathered from the members' own records, and the series may have further members that aren't given here. A pair of members is compared in the methods that have both. The methods disagree on it if two put it in opposite orders, each by more than any stated margin, and it's otherwise too close to tell if one is within that margin. Signs are counted likewise. A percentage is null where the mean size is within the margin. Agreement between methods doesn't show that they're right.", "quantities": [{"quantity": "the donor level, at which it stops being positive, in eV below the conduction-band bottom", "methods_and_checks": ["Each member is one guest atom in a supercell at one k-point, corrected for the cell's size, and usually by a larger cell in r²SCAN, which in narrow gaps has four. With VASP its structures were searched for in PBEsol and relaxed in r²SCAN, with rVV10 where that is named. The hybrids HSE06 and DD-RSH-CAM, in our DFT code, start mainly from those and from each other's, and r²SCAN's levels are set against HSE06's band edges, so the three aren't independent. Spin–orbit coupling is left out. Where an element has several sites, members may be on different ones. A value that isn't settled is left out, and the members' own records have further doubts. On 104 measured levels r²SCAN was 14% of the gap off on average, which passed our mark. It missed on 3d metals on a site and in Ge. On 105 measured levels HSE06 was 13% of the gap off on average, which passed our mark. It missed on 3d metals on a site, on interstitials and in Ge. On 98 measured levels DD-RSH-CAM was 16% of the gap off on average, which passed our mark. It missed on 3d metals on a site, on interstitials, in Ge, on single acceptors, on interstitial hydrogen and on 3d metals. The tests of the method as it's run here weren't blind: the calculation, and our rules for which values count, were refined after results on those cases had been seen, though nothing was fitted to them. In earlier blind tests against measurement, all three passed our mark on hydrogen and missed it on single donors, and r²SCAN passed it on 3d metals and missed it on single acceptors. A level in the gap is never negative, so the tally of signs says nothing here."], "members": [{"member": "Sc2O3 (Ia-3)", "r²SCAN": 3.32, "HSE06": 3.29, "DD-RSH-CAM": 4.18}, {"member": "ScAl7N8 (Cm)", "r²SCAN": 2.62, "HSE06": 2.74, "DD-RSH-CAM": 3.0}], "agreement": {"margin": 0.05, "all methods": {"on_each_member's_sign": {"agree": 2, "disagree": 0}, "on_each_pair's_order": {"agree": 1, "disagree": 0}}, "HSE06 against r²SCAN": {"on_each_member's_sign": {"agree": 2, "disagree": 0}, "on_each_pair's_order": {"agree": 1, "disagree": 0}, "mean_difference": 0.045, "mean_absolute_difference_as_percent_of_the_mean_size": 2.5, "mean_absolute_difference_in_changes_between_members_as_percent_of_their_mean_size": 21.4}, "DD-RSH-CAM against r²SCAN": {"on_each_member's_sign": {"agree": 2, "disagree": 0}, "on_each_pair's_order": {"agree": 1, "disagree": 0}, "mean_difference": 0.62, "mean_absolute_difference_as_percent_of_the_mean_size": 20.9, "mean_absolute_difference_in_changes_between_members_as_percent_of_their_mean_size": 68.6}}}, {"quantity": "the acceptor level, at which it turns negative, in eV above the valence-band top", "methods_and_checks": ["Each member is one guest atom in a supercell at one k-point, corrected for the cell's size, and usually by a larger cell in r²SCAN, which in narrow gaps has four. With VASP its structures were searched for in PBEsol and relaxed in r²SCAN, with rVV10 where that is named. The hybrids HSE06 and DD-RSH-CAM, in our DFT code, start mainly from those and from each other's, and r²SCAN's levels are set against HSE06's band edges, so the three aren't independent. Spin–orbit coupling is left out. Where an element has several sites, members may be on different ones. A value that isn't settled is left out, and the members' own records have further doubts. On 104 measured levels r²SCAN was 14% of the gap off on average, which passed our mark. It missed on 3d metals on a site and in Ge. On 105 measured levels HSE06 was 13% of the gap off on average, which passed our mark. It missed on 3d metals on a site, on interstitials and in Ge. On 98 measured levels DD-RSH-CAM was 16% of the gap off on average, which passed our mark. It missed on 3d metals on a site, on interstitials, in Ge, on single acceptors, on interstitial hydrogen and on 3d metals. The tests of the method as it's run here weren't blind: the calculation, and our rules for which values count, were refined after results on those cases had been seen, though nothing was fitted to them. In earlier blind tests against measurement, all three passed our mark on hydrogen and missed it on single donors, and r²SCAN passed it on 3d metals and missed it on single acceptors. A level in the gap is never negative, so the tally of signs says nothing here."], "members": [{"member": "Sc2O3 (Ia-3)", "note": "It is (0/−3) in r²SCAN.", "r²SCAN": 4.73, "HSE06": 4.86, "DD-RSH-CAM": 5.61}, {"member": "ScAl7N8 (Cm)", "r²SCAN": 3.4, "HSE06": 3.31, "DD-RSH-CAM": 3.7}], "agreement": {"margin": 0.05, "all methods": {"on_each_member's_sign": {"agree": 2, "disagree": 0}, "on_each_pair's_order": {"agree": 1, "disagree": 0}}, "HSE06 against r²SCAN": {"on_each_member's_sign": {"agree": 2, "disagree": 0}, "on_each_pair's_order": {"agree": 1, "disagree": 0}, "mean_difference": 0.02, "mean_absolute_difference_as_percent_of_the_mean_size": 2.7, "mean_absolute_difference_in_changes_between_members_as_percent_of_their_mean_size": 16.5}, "DD-RSH-CAM against r²SCAN": {"on_each_member's_sign": {"agree": 2, "disagree": 0}, "on_each_pair's_order": {"agree": 1, "disagree": 0}, "mean_difference": 0.59, "mean_absolute_difference_as_percent_of_the_mean_size": 14.5, "mean_absolute_difference_in_changes_between_members_as_percent_of_their_mean_size": 43.6}}}, {"quantity": "formation energy from the elements at 0 K, with the Fermi level in mid-gap, in eV", "methods_and_checks": ["The guest comes from its element at 0 K, and any atom that it replaces returns to its own, so no compound limits their chemical potentials. The Fermi level is in the middle of HSE06's gap, and each method has its own lowest charge there. The elements have r²SCAN's structures and magnetic orders in each method, but for weak moments and moves worth under 0.05 eV, and any change that r²SCAN found in a larger supercell is added in each. Unless it's noted otherwise, the r²SCAN and rev-vdW-DF2 values are VASP's, shifted by our DFT code's difference from it on single points in r²SCAN. The HSE06 value comes from the same code and supercells as its levels, with no dispersion forces. The rev-vdW-DF2 value comes from single points in VASP on r²SCAN's structures and spins, at each charge within 0.5 eV of the lowest in r²SCAN. HSE06's and rev-vdW-DF2's formation energies haven't been checked against measurements."], "members": [{"member": "Sc2O3 (Ia-3)", "note": "HSE06's value rests on elemental Ir and Sc, and a hybrid is poorly suited to a metal with partly filled d bands.", "r²SCAN": 8.4, "HSE06": 8.09, "rev-vdW-DF2": 8.31}, {"member": "ScAl7N8 (Cm)", "note": "The charge in mid-gap is +1 in r²SCAN, 0 in HSE06, +1 in rev-vdW-DF2. HSE06's value rests on elemental Ir and Sc, and a hybrid is poorly suited to a metal with partly filled d bands.", "r²SCAN": 7.54, "HSE06": 7.43, "rev-vdW-DF2": 7.44}], "agreement": {"margin": 0.1, "all methods": {"on_each_member's_sign": {"agree": 2, "disagree": 0}, "on_each_pair's_order": {"agree": 1, "disagree": 0}}, "HSE06 against r²SCAN": {"on_each_member's_sign": {"agree": 2, "disagree": 0}, "on_each_pair's_order": {"agree": 1, "disagree": 0}, "mean_difference": -0.21, "mean_absolute_difference_as_percent_of_the_mean_size": 2.6, "mean_absolute_difference_in_changes_between_members_as_percent_of_their_mean_size": 23.3}, "rev-vdW-DF2 against r²SCAN": {"on_each_member's_sign": {"agree": 2, "disagree": 0}, "on_each_pair's_order": {"agree": 1, "disagree": 0}, "mean_difference": -0.095, "mean_absolute_difference_as_percent_of_the_mean_size": 1.2, "mean_absolute_difference_in_changes_between_members_as_percent_of_their_mean_size": 1.2}}}]}